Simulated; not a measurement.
{"formula": "Y3Pt4Al2", "space_group": "C2/m", "property": "relaxed structure and formation energy", "method": {"name": "r²SCAN", "program": "our DFT code", "known_error": "On alloys and other crystals with few anions or none in our tests, it missed measured formation enthalpies by 0.05 eV per atom and volumes by 1.5% on average. Its competing phases and elements may have used any of our builds. Put on one zero, their energies agreed within 0.13 meV per atom in nine of ten, but about one magnetic run in fifty ended in another state."}, "notes": ["The values with spin–orbit coupling rest on a further run, with no atom moved. All the others leave it out. In our tests on six compounds, our DFT code and VASP differed by 0.01 eV per atom on average in the coupling's effect on the formation energy.", "The hull is built from a list of measured and predicted phases of these elements, in the same method. Most of those were relaxed by a learned potential and then loosely by DFT, which in a few left the potential's cell as it was.", "In our tests the cohesive energies of 22 transition metals missed by 0.4 eV per atom on average, and a compound carries its elements' errors in proportion.", "The states at the Fermi level are averaged over about 0.1 eV.", "A label such as Y1 counts that element's sites, in the structure's order.", "The formation energy is relative to hcp Y (ferromagnetic in r²SCAN, unlike the real metal; the moments lower that metal by about 40 meV per Y atom), fcc Pt and fcc Al.", "Our list of phases has no other structure of this formula, so none was compared."], "values": {"formation_energy_eV_per_atom": -1.224, "energy_above_hull_meV_per_atom": 62, "cohesive_energy_eV_per_atom": 5.92, "band_gap_eV": 0.0, "states_at_fermi_level_per_eV_per_atom": 0.51, "unenhanced_sommerfeld_coefficient_mJ_per_K2_per_mol_of_atoms": 1.2, "density_g_per_cm3": 9.98, "volume_Å3_per_atom": 20.35, "magnetic_order": "none", "formation_energy_with_spin_orbit_eV_per_atom": -1.209, "band_gap_with_spin_orbit_eV": 0.0, "states_at_fermi_level_with_spin_orbit_per_eV_per_atom": 0.5, "dimensions_of_bonding": 3, "is_polar": false, "nearest_neighbours_Å": {"Pt–Al": 2.52, "Y–Pt": 2.82}, "neighbours": {"Y1": "8 Pt (4 at 3.03, 2 at 3.13 and 2 at 3.43 Å) and 6 Al (4 at 3.43 and 2 at 3.51 Å)", "Y2": "6 Pt at 2.82 to 3.06 Å, 4 Al (1 at 3.22, 2 at 3.42 and 1 at 3.52 Å) and 1 Y at 3.36 Å", "Pt1": "2 Al at 2.60 Å, 2 Pt at 2.77 and 2.90 Å and 6 Y (5 at 2.95 to 3.06 and 1 at 3.43 Å)", "Pt2": "3 Al (2 at 2.52 and 1 at 2.58 Å), 3 Pt (2 at 2.81 and 1 at 2.90 Å) and 4 Y (1 at 2.82, 2 at 3.03 and 1 at 3.13 Å)", "Al": "5 Pt (2 at 2.52, 1 at 2.58 and 2 at 2.60 Å) and 7 Y at 3.22 to 3.52 Å [distorted icosahedron]"}, "lowest_mixture_of_other_formulas": [{"formula": "Y2Pt4Al3", "space_group": "Cmce", "share_of_atoms": 0.5, "formation_energy_eV_per_atom": -1.257, "structure_is_from": "Alexandria"}, {"formula": "YPt", "space_group": "Pnma", "share_of_atoms": 0.333, "formation_energy_eV_per_atom": -1.351, "structure_is_from": "the Materials Project"}, {"formula": "YPtAl", "space_group": "Pnma", "share_of_atoms": 0.167, "formation_energy_eV_per_atom": -1.241, "structure_is_from": "the Materials Project"}], "energy_above_that_mixture_meV_per_atom": 62}, "structure": {"cell": {"a": 10.142, "b": 4.19, "c": 8.696, "beta": 97.52}, "sites": [["Y", "2a", 0, 0, 0], ["Y", "4i", 0.3794, 0, 0.6153], ["Pt", "4i", 0.0909, 0, 0.6339], ["Pt", "4i", 0.2882, 0, 0.908], ["Al", "4i", 0.321, 0, 0.2075]], "relaxed_in": "r²SCAN", "before_relaxation": {"source": "a guess, made by putting other elements into a known structure and scaling its cell", "space_group": "C2/m", "cell": {"a": 10.454, "b": 4.299, "c": 8.413, "beta": 98.93}, "sites": [["Y", "2a", 0, 0, 0], ["Y", "4i", 0.3768, 0, 0.6201], ["Pt", "4i", 0.0852, 0, 0.6396], ["Pt", "4i", 0.2571, 0, 0.9132], ["Al", "4i", 0.3224, 0, 0.2113]]}}, "notes_on_the_results": {"notes": ["DFT reaches this structure both by itself and after a learned potential has taken the relaxation's first steps. No distortion of lower symmetry was looked for, except any that an order of spins or orbitals brings, so the crystal may be unstable against one.", "No lower state came from starting with parallel or opposed spins."]}, "run_times": {"relaxation_and_ground_state": ["The learned potential PET-MAD, first guess at the structure, which DFT may not use (9 atoms): 16 s on 4 vCPUs (Intel Xeon).", "Our DFT code, r²SCAN single point, 4 runs (9 atoms): from 11 s (200 k-points, light settings) to 18 s (60 k-points, spin-polarised) on 4 vCPUs, summing to 55 s.", "Our DFT code, r²SCAN single point, 9 runs: from 7 s (9 atoms, 200 k-points, spin-polarised, light settings) to 14 s (18 atoms, 100 k-points, spin-polarised, light settings) on 16 vCPUs (AMD EPYC), summing to 91 s.", "Our DFT code, r²SCAN relaxation, 2 runs (9 atoms): 12 s (225 k-points, 5 steps) and 12 s (108 k-points, 6 steps) on 16 vCPUs (AMD EPYC).", "Our DFT code, r²SCAN single point with band energies (9 atoms, 288 k-points, bands at 368 k-points): 17 s on 16 vCPUs (AMD EPYC).", "Our DFT code, r²SCAN single point with density of states (9 atoms, 98 k-points, 784-point k-mesh for the density of states): 6 s on 16 vCPUs (AMD EPYC).", "Our DFT code, r²SCAN+SOC single point with density of states (9 atoms, 98 k-points, 784-point k-mesh for the density of states): 25 s on 16 vCPUs (AMD EPYC).", "Together these used 48 vCPU-minutes."]}}